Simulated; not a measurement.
{"formula": "Cu2CoO4", "space_group": "Fd-3m", "property": "magnetic ground state among collinear orders", "method": {"name": "r²SCAN+U (U = 2.3 eV on Co)", "program": "dft", "known_error": "On oxides and halides with a U in our tests, it told rightly whether a magnet has a net moment or is an antiferromagnet in 158 of 184, missed measured ordered moments by 0.3 μB on average, and gave an order to 10 of 11 that really have none. Its competing phases and elements may have used any of our builds. Put on one zero, their energies agreed within 0.13 meV per atom in nine of ten, but about one magnetic run in fifty ended in another state."}, "notes": ["The moments are spins alone, and a site's is that within a sphere whose radius is about 0.4 of its atom's shortest bond.", "The polarisation is averaged over about 0.1 eV.", "Moments that are too large can reverse the polarisation's sign, as they do in iron.", "r²SCAN binds monovalent Cu in oxides too weakly against divalent Cu and the metal, by about 0.1 eV for each Cu atom in our test against measurement. So it makes Cu₂O unstable against CuO and Cu, though the real one is stable."], "caution": "Some of these results are doubtful; see the notes after them.", "structure": {"origin_choice": 2, "cell": {"a": 8.254}, "sites": [["Cu", "16c", 0, 0, 0], ["Co", "8b", 0.375, 0.375, 0.375], ["O", "32e", 0.24, 0.24, 0.24]], "relaxed_in": "r²SCAN+U (U = 2.3 eV on Co)", "starting_structure": "a calculated one from the Open Quantum Materials Database"}, "values": {"magnetic_order": "ferrimagnetic", "kind_of_order_is_decided_in_this_method": true, "net_moment_μB_per_formula_unit": 0.99, "magnetisation_T": 0.16, "site_moments_μB": {"Cu": 0.99, "Co": -2.29, "O": 0.38}, "list_of_orders": [{"order": "the ground state's order (spins opposed in none of the Cu–Cu pairs at 2.93 Å and all of the Co–Cu pairs at 3.44 Å)", "energy_meV_per_magnetic_atom": -104}, {"order": "spins opposed in 1/4 of the Cu–Cu pairs at 2.93 Å and 5/8 of the Co–Cu pairs at 3.44 Å", "energy_meV_per_magnetic_atom": -69}, {"order": "spins opposed in none of the Cu–Cu pairs at 2.93 Å and half of the Co–Cu pairs at 3.44 Å", "energy_meV_per_magnetic_atom": -57}, {"order": "parallel spins", "energy_meV_per_magnetic_atom": 0}]}, "ground_state": {"method": "r²SCAN+U", "program": "dft", "energy_above_hull_meV_per_atom": 19}, "notes_on_the_results": {"notes": ["By their coarse meshes of k-points, the list's energies can be several meV off.", "One compound that might be among its lowest competing phases, Cu₅Co₁₉O₃₂ (structure by analogy, space group R3m, with 56 atoms in its primitive cell), went uncalculated, so the energy above the hull may be too low.", "Spins are parallel out to 2.92 Å, and opposed in all of the Co–Cu pairs at 3.42 Å and in none of the Co–Co pairs at 3.57 Å.", "This is the lowest state found from 13 collinear starts. The list's distances and energies, per Cu or Co atom, are from rougher runs with fewer k-points, on the structure relaxed from parallel spins. With the two compared states relaxed and with the full k-points, this state lies 108 meV per Cu or Co atom below parallel spins. The list leaves out further states, from −51 up.", "The Co ions lie on a symmetry axis and, by a rough count from the net moment, may have their d level partly filled, and no run started from a Jahn–Teller distortion that alternates from ion to ion. So r²SCAN+U could have missed a gap that needs such a distortion, or an order of the orbitals or charges.", "The electrons with a U may settle in several states, and this is the lowest that a search found in this cell.", "The majority spin has a gap of 2.93 eV, with the Fermi level within 0.05 eV of its lower edge.", "The crystal comes out as a metal with its U, which suits insulators: a U favours moments, and an order of charges or orbitals that would open a gap can be missed."]}}